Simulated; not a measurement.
{"formula": "Ta2Se3S6", "space_group": "P-1", "property": "orbital make-up of the electronic states", "method": {"name": "r²SCAN+rVV10, with Löwdin's projections of the states", "program": "our DFT code", "known_error": "In our tests on 61 crystals, our DFT code and VASP agreed within 0.05 eV on a centre and 1 point on a share nine times in ten, but another choice of orbitals often changes a share by 10 to 60% of itself, and typically moves a centre by 0.1 eV, or by 0.3 for an early metal's d and 0.7 for a metal's p."}, "notes": ["Our DFT code projects the states on free atoms' orbitals, made orthogonal by Löwdin's method, and our own script averages over energy, so counts and shares are approximate.", "A shell's centre is the mean energy of the middle 80% of its filled states, over all its element's atoms, and its marks are the means around their 10% and 90% points. Its count includes its share of the bonds, so a formally empty shell has one too.", "Energies are from the valence-band top, and states are counted down to −17 eV. A shell may have gaps between its marks, so its centre is a mean and needn't be a level. Weight in a distant band can pull a mark far out, and the centre too.", "The shares of the highest filled and the lowest empty state are means over any states that are degenerate with them. Those within 0.3 eV can differ, since a flatter band nearby can outweigh that state.", "The rest of the states lies in shells that aren't named, such as most elements' outer s, or in no orbital, as between the atoms. Most metals' empty p shells aren't projected on, so their neighbours' counts and shares take in part of that weight.", "These states are calculated without spin–orbit coupling, which would split Se 4p and Ta 5d."], "caution": "The crystal's structure or ground state is in some doubt; see the notes after the results.", "values": {"filled_shells": {"Ta 5d": {"electrons_per_atom": 3.6, "centre_eV": null, "lower_mark_eV": null, "upper_mark_eV": -1.5}, "Se 4p": {"electrons_per_atom": 4.0, "centre_eV": -3.05, "lower_mark_eV": null, "upper_mark_eV": -0.5}, "S 3p": {"electrons_per_atom": 4.4, "centre_eV": -2.95, "lower_mark_eV": -5.2, "upper_mark_eV": -1.0}}, "shares_within_0.3_eV_of_the_valence_band_top_percent": {"Se 4p": 47, "S 3p": 43, "Ta 5d": 7, "the rest": 3}, "shares_within_0.3_eV_of_the_conduction_band_bottom_percent": {"Ta 5d": 63, "S 3p": 22, "Se 4p": 9, "the rest": 5}, "shares_of_the_highest_filled_state_percent": {"S 3p": 72, "Se 4p": 24, "Ta 5d": 2, "the rest": 2}, "shares_of_the_lowest_empty_state_percent": {"Ta 5d": 59, "S 3p": 21, "Se 4p": 14, "the rest": 6}}, "structure": {"cell": {"a": 6.125, "b": 6.225, "c": 16.832, "alpha": 82.53, "beta": 87.18, "gamma": 61.82}, "sites": [["Ta", "2i", 0.1948, 0.1158, 0.4989], ["Ta", "2i", 0.3036, 0.3877, 0.9969], ["Se", "2i", 0.0428, 0.4721, 0.7039], ["Se", "2i", 0.3163, 0.0681, 0.7508], ["Se", "2i", 0.3303, 0.9354, 0.2017], ["S", "2i", 0.0001, 0.611, 0.0873], ["S", "2i", 0.122, 0.8983, 0.4101], ["S", "2i", 0.1445, 0.4764, 0.5746], ["S", "2i", 0.3736, 0.6679, 0.9105], ["S", "2i", 0.3576, 0.9709, 0.0688], ["S", "2i", 0.4846, 0.2024, 0.4203]], "relaxed_in": "r²SCAN+rVV10", "starting_structure": "a calculated one from the Alexandria database"}, "ground_state": {"method": "r²SCAN+rVV10", "program": "our DFT code", "energy_above_hull_meV_per_atom": 86, "magnetic_order": "none"}, "notes_on_the_results": {"notes": ["Part of Ta 5d lies far down, among the s bands, which pull its lower mark down to −10.5 eV, and can pull its centre too, which comes out at −3.96 eV, so neither is given as a value.", "Part of Se 4p lies far down, among the s bands, which pull its lower mark down to −7.9 eV, so that isn't given as a value.", "The remaining notes are on the crystal's structure and ground state.", "At its size, the gap in r²SCAN+rVV10 is typically 20 to 40% too narrow, by our tests, and can be under half the real one."]}, "run_times": {"this_property": ["Our DFT code, r²SCAN+rVV10 single point with density of states (22 atoms, 108 k-points, 440-point k-mesh for the density of states): 2.1 min on 16 vCPUs (AMD EPYC)."]}}